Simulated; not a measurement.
{"subject": "Diffusion of one Pt adatom on bare InP(110)", "series": ["Adatoms on bare InP(110), in which the adatom changes", "Pt adatoms on bare faces of compounds and semiconductors, in which the substrate changes"], "substrate": "The cell has In₃₀P₃₀ and one adatom, in 12.49 × 11.77 Å at 90°, and is 24.3 Å high. The slab was cut from the bulk crystal, with 5 atomic layers and a bare, relaxed back. The lowest 2 are held. Its lattice constants are r²SCAN+rVV10's. The clean slab was relaxed in each semilocal method, also from one random shake, which found nothing lower by over 0.02 eV.", "method": {"r²SCAN+rVV10": "Plane-wave PAW in the DFT code, with a cutoff of 570 eV (the middle of a smooth one), 2 × 2 k-points shifted off Γ, Gaussian smearing of 0.01 eV extrapolated to zero, and a dipole correction. Spin is collinear, with a free moment. Each site and saddle is converged to 0.03 eV/Å on DFT's own forces, and each saddle's DFT curvature along its path is negative or nearly zero, unless a doubt says otherwise. Forces had an SCF tolerance of 1e-6 eV an atom, which is looser than the default. Each energy had the default, and the program's search for lower electronic states.", "rev-vdW-DF2": "Converged in the same way in the same cell, with a cutoff of 420 eV. Its points began at r²SCAN+rVV10's, and it had no search of its own for other sites or paths.", "PBEsol": "Converged in the same way in the same cell, with a cutoff of 420 eV. r²SCAN+rVV10's points didn't give its barriers, so it had a search of its own, from those paths.", "HSE06+D3(BJ)": "Single points on r²SCAN+rVV10's structures, at 420 eV, with the search for lower electronic states. D3 has its published weights, under which its coefficients can jump along a path, so the barriers are HSE06's without it. Only each route's highest saddle was repeated.", "search": "The learned potential PET-MAD-S v1.6.0, corrected to this case's 137 r²SCAN+rVV10 points, proposed the structures. From 17 unlike places it found 5 sites and traced 11 paths between sites. Exchange with the surface's atoms isn't covered. Every energy here is DFT's, but which sites a saddle joins, and the stability of each point in other directions, rest on that corrected potential. Further rounds let routes stop at minima beneath the surface that lie above the lowest site, but DFT converged no lower route, so the sites and routes are the earlier rounds'.", "left_out": "The energies have no zero-point or thermal part, and no spin–orbit coupling. The cell is neutral, and the surface has no defects but those named."}, "known_errors": ["Against 87 measured barriers on flat faces, mostly of metals, r²SCAN+rVV10's median error is 26% (0.08 eV), more often too high than too low, which misses our mark of 20%. Between cases that share an adatom or a substrate and differ by over 0.1 eV, it has the right order in 169 of 186 pairs, with a mean error of 47% of the mean difference. The measurements have errors too, and those of different laboratories sometimes differ severalfold. Only 9 of them aren't on metals (Ge(001), Si(001), TiO2(110), graphene), and there the median error is 31% (0.09 eV), or 26% in PBEsol.", "Against 26 measured adsorption energies of metal atoms, nearly all on metals, r²SCAN+rVV10's median error is 26% (0.53 eV; always guessing the measured median gives 15%), and it binds too strongly in 21. That misses our mark of 10%.", "A harder search from other starts, begun on another potential, was made for 19 random cases of this sort (4 slower ones, on the less symmetric faces above all, had not ended, and may do worse). It changed 1 of 18 barriers by over 0.03 eV (+0.12 eV), and 3 more had a value in only one of the searches. Rearranged structures are only met by chance, and it met one over 0.1 eV below the usual search's lowest in 4 of those cases. In one its lowest site was 0.1 eV (3%) lower.", "Thicker or wider slabs of this sort weren't tried with an adatom."], "meanings": "An adsorption energy is from the clean slab and the free atom, and is negative where the atom binds. A barrier for hopping is the highest saddle on the lowest route that was found from the adatom's lowest site to a copy of it, less that site's energy. A structure counts as rearranged, and not as a site, if an atom of the slab has left its place, or if the adatom lies over 2 Å below where it would touch the slab from above (by covalent radii).", "doubts": ["Some of these results are doubtful; see the notes after them."], "energies_eV": {"barrier for hopping, in the easiest direction": {"r²SCAN+rVV10": 0.741, "rev-vdW-DF2": 0.652, "PBEsol": 0.754, "HSE06": 0.75}, "barrier for hopping, in any other direction": {"r²SCAN+rVV10": 1.191, "rev-vdW-DF2": 1.132, "PBEsol": 1.28, "HSE06": 0.985}, "adsorption energy": {"r²SCAN+rVV10": -5.062, "rev-vdW-DF2": -5.035, "PBEsol": -5.531, "HSE06+D3(BJ)": -4.708}, "adsorption energy in the rearranged structure": {"r²SCAN+rVV10": -5.649}}, "agreement_between_methods": ["The barrier for hopping spans 0.102 eV among these 4 methods, or 14% of their mean size.", "The adsorption energy spans 0.823 eV among these 4 methods, or 16% of their mean size.", "They agree on the sign of each energy that more than one of them gives."], "routes_in_r²SCAN+rVV10": {"barrier for hopping, in the easiest direction": "The route runs along the [1-10] chains. On the corrected potential the route has 2 moves, of 2.6 and 2.6 Å, and advances by (4.2, 0.0) Å.", "barrier for hopping, in any other direction": "The route runs across the [1-10] chains. On the corrected potential the route has 2 moves, of 3.3 and 3.7 Å, and advances by (0.0, -5.9) Å."}, "sites_and_saddles_in_r²SCAN+rVV10": {"lowest site": {"nearest_neighbours_A": "1 P at 2.41, 1 P at 2.49, 2 In at 2.73, 1 In at 2.84", "height_over_the_clean_slab's_outermost_atom_A": 0.05, "most_displaced_atom_of_the_slab": "P, by 0.60 Å", "adatom's_Bader_charge_e": -0.5, "adatom's_Hirshfeld_moment_muB": 0.0, "highest_filled_and_lowest_empty_level_at_the_sampled_k_points_from_the_vacuum_eV": {"r²SCAN+rVV10": [-5.47, -3.98], "HSE06+D3(BJ)": [-5.69, -3.77]}, "atoms_around_the_adatom_A": "Pt 0.00 0.00 0.00; P 0.00 -2.41 -0.06; P 0.00 2.49 0.16; In 2.23 1.44 -0.64; In -2.23 1.44 -0.64; In 0.00 -1.39 -2.48; P 2.20 -0.12 -2.61; P -2.20 -0.12 -2.61"}, "saddle of the hop in the easiest direction": {"energy_over_the_lowest_site_eV": 0.741, "nearest_neighbours_A": "2 P at 2.34, 1 In at 2.85, 1 In at 2.87", "height_over_the_clean_slab's_outermost_atom_A": 0.26, "most_displaced_atom_of_the_slab": "In, by 0.60 Å", "adatom's_Bader_charge_e": -0.47, "adatom's_Hirshfeld_moment_muB": 0.0, "highest_filled_and_lowest_empty_level_at_the_sampled_k_points_from_the_vacuum_eV": {"r²SCAN+rVV10": [-5.42, -4.31], "HSE06+D3(BJ)": [-5.61, -4.06]}, "adatom's_rough_share_of_the_motion_along_the_path": 0.76, "atoms_around_the_adatom_A": "Pt 0.00 0.00 0.00; P 1.96 -1.24 -0.33; P -1.96 -1.25 -0.33; In 0.00 2.77 -0.64; In 0.00 -2.71 -0.95; P 0.00 1.39 -2.78; In -2.07 -0.06 -2.64; In 2.08 -0.06 -2.64"}, "saddle of the hop in another direction": {"energy_over_the_lowest_site_eV": 1.191, "nearest_neighbours_A": "1 P at 2.14, 1 In at 2.51", "height_over_the_clean_slab's_outermost_atom_A": 1.31, "most_displaced_atom_of_the_slab": "P, by 0.67 Å", "adatom's_Bader_charge_e": -0.59, "adatom's_Hirshfeld_moment_muB": 0.0, "highest_filled_and_lowest_empty_level_at_the_sampled_k_points_from_the_vacuum_eV": {"r²SCAN+rVV10": [-5.26, -3.8], "HSE06+D3(BJ)": [-5.48, -3.6]}, "adatom's_rough_share_of_the_motion_along_the_path": 0.84, "atoms_around_the_adatom_A": "Pt 0.00 0.00 0.00; P -1.62 0.80 -1.14; In 1.21 -1.13 -1.88; P 3.11 0.37 -1.30; In -3.31 -0.88 -1.89; In -1.13 1.64 -3.52"}, "other site 1": {"energy_over_the_lowest_site_eV": 0.726, "nearest_neighbours_A": "2 P at 2.33, 1 In at 2.84, 1 In at 2.91", "height_over_the_clean_slab's_outermost_atom_A": 0.51, "most_displaced_atom_of_the_slab": "In, by 0.71 Å", "adatom's_Bader_charge_e": -0.46, "adatom's_Hirshfeld_moment_muB": 0.0, "highest_filled_and_lowest_empty_level_at_the_sampled_k_points_from_the_vacuum_eV": {"r²SCAN+rVV10": [-5.4, -4.34]}, "atoms_around_the_adatom_A": "Pt 0.00 0.00 0.00; P 1.93 -1.14 -0.61; P -1.93 -1.14 -0.61; In 0.00 2.71 -0.84; In 0.00 -2.64 -1.22; P 0.00 1.45 -3.04; In -2.07 0.00 -2.93; In 2.07 0.00 -2.93"}, "rearranged structure": {"energy_over_the_lowest_site_eV": -0.587, "nearest_neighbours_A": "3 P at 2.27, 1 In at 2.75", "height_over_the_clean_slab's_outermost_atom_A": -0.62, "most_displaced_atom_of_the_slab": "In, by 2.90 Å, with its neighbours 1 Pt at 2.75 Å", "adatom's_Bader_charge_e": -0.49, "adatom's_Hirshfeld_moment_muB": 0.0, "highest_filled_and_lowest_empty_level_at_the_sampled_k_points_from_the_vacuum_eV": {"r²SCAN+rVV10": [-4.93, -3.9]}, "atoms_around_the_adatom_A": "Pt 0.00 0.00 0.00; P 2.01 0.94 0.45; P -2.01 0.94 0.45; P 0.00 -1.56 -1.65; In 0.00 -2.18 1.68; In -2.08 2.54 -1.55; In 2.08 2.54 -1.55; In 0.00 -0.20 -3.79; In 2.04 -3.12 -1.67; In -2.04 -3.12 -1.67"}}, "in_the_other_searches": {"PBEsol": {"lowest site": {"nearest_neighbours_A": "1 P at 2.40, 1 P at 2.46, 2 In at 2.73, 1 In at 2.82", "size_of_the_adatom's_moment_muB": 0.0}, "saddle of the easiest hop": {"nearest_neighbours_A": "2 P at 2.28, 1 In at 2.40", "size_of_the_adatom's_moment_muB": 0.0}}}, "clean_surface": {"band_edges_on_a_Γ_centred_2x2_mesh_from_the_vacuum_eV": {"r²SCAN+rVV10": [-5.41, -4.07], "HSE06+D3(BJ)": [-5.6, -3.91]}, "the_same_at_the_k_points_of_the_adatom's_runs,_which_can_miss_the_edges": {"r²SCAN+rVV10": [-5.66, -3.79], "HSE06+D3(BJ)": [-5.86, -3.61]}}, "free_atom": {"moment_muB": {"r²SCAN+rVV10": 2.0, "rev-vdW-DF2": 2.0, "PBEsol": 2.0, "HSE06+D3(BJ)": 2.0}, "has_fractional_occupations_in": ["rev-vdW-DF2", "PBEsol"]}, "notes_on_the_results": {"doubts": ["The search met a structure in which the atom has gone beneath the surface, or displaced or reacted with its atoms, and which is 0.59 eV lower in r²SCAN+rVV10 and 0.68 eV lower in PBEsol. So any barriers are those of a metastable adatom, and the barrier to that structure, which wasn't calculated, may be lower.", "In r²SCAN+rVV10 and PBEsol a path between sites that is lower than the hop leads down into a rearranged structure, on the corrected potential. It wasn't counted as a hop, so the atom may well sink or react before it hops, and no rates are given."]}, "run_times": ["r²SCAN+rVV10 relaxation of a clean slab (60 atoms): 77 s on 16 vCPUs (AMD EPYC).", "search for sites and paths on the learned potential PET-MAD-S v1.6.0 (61 atoms): 515 s on 8 vCPUs (AMD EPYC).", "r²SCAN+rVV10 single points that steer the search in the DFT code, 36 runs (61 atoms): 94 to 897 s each on 16 vCPUs (AMD EPYC, Intel Xeon).", "search for sites and paths on the learned potential PET-MAD-S v1.6.0, corrected to the DFT points so far, 15 runs (61 atoms): 139 to 1,099 s each on 8 vCPUs (AMD EPYC, Intel Xeon).", "r²SCAN+rVV10 points that settle a minimum, and its search for lower states, in the DFT code, 7 runs (61 atoms): 192 to 587 s each on 16 vCPUs (AMD EPYC, Intel Xeon).", "r²SCAN+rVV10 points that settle a saddle, and its search for lower states, in the DFT code, 10 runs (61 atoms): 269 to 747 s each on 16 vCPUs (AMD EPYC, Intel Xeon).", "search for sites and paths on the learned potential PET-MAD-S v1.6.0, corrected to the DFT points so far, 4 runs (61 atoms): 423 to 1,264 s each on 16 vCPUs (AMD EPYC, Intel Xeon).", "r²SCAN+rVV10 single point of a clean slab, with the search for lower states, in the DFT code (60 atoms): 81 s on 16 vCPUs (AMD EPYC).", "r²SCAN+rVV10 states of a free atom in the DFT code (1 atoms): 323 s on 8 vCPUs (AMD EPYC).", "r²SCAN+rVV10 single point of a clean slab, for its band edges, in the DFT code (60 atoms): 9 s on one H200.", "r²SCAN+rVV10 single points for the adatom's vibrations in the DFT code, 3 runs (61 atoms): 111 to 135 s each on 16 vCPUs (AMD EPYC).", "rev-vdW-DF2 relaxation of a clean slab, 2 runs (60 atoms): 17 to 62 s each on 16 vCPUs (AMD EPYC).", "rev-vdW-DF2 single point of a clean slab, with the search for lower states, in the DFT code (60 atoms): 73 s on 16 vCPUs (AMD EPYC).", "rev-vdW-DF2 states of a free atom in the DFT code (1 atoms): 41 s on 8 vCPUs (AMD EPYC).", "rev-vdW-DF2 points that settle a minimum, and its search for lower states, in the DFT code (61 atoms): 98 s on 16 vCPUs (AMD EPYC).", "rev-vdW-DF2 points that settle a saddle, and its search for lower states, in the DFT code, 3 runs (61 atoms): 114 to 168 s each on 16 vCPUs (AMD EPYC).", "PBEsol relaxation of a clean slab, 2 runs (60 atoms): 11 to 44 s each on 16 vCPUs (AMD EPYC).", "PBEsol single point of a clean slab, with the search for lower states, in the DFT code (60 atoms): 38 s on 16 vCPUs (AMD EPYC).", "PBEsol states of a free atom in the DFT code (1 atoms): 16 s on 8 vCPUs (AMD EPYC).", "PBEsol points that settle a minimum, and its search for lower states, in the DFT code, 3 runs (61 atoms): 105 to 139 s each on 16 vCPUs (AMD EPYC).", "PBEsol points that settle a saddle, and its search for lower states, in the DFT code, 7 runs (61 atoms): 89 to 220 s each on 16 vCPUs (AMD EPYC).", "PBEsol single points that steer the search in the DFT code, 10 runs (61 atoms): 27 to 84 s each on 16 vCPUs (AMD EPYC).", "HSE06+D3(BJ) single point of a clean slab, with the search for lower states, in the DFT code (60 atoms): 29 s on one H200.", "HSE06+D3(BJ) states of a free atom in the DFT code (1 atoms): 63 s on 8 vCPUs (AMD EPYC).", "HSE06+D3(BJ) single point of a clean slab, for its band edges, in the DFT code (60 atoms): 9 s on one H200.", "HSE06+D3(BJ) single points, with the search for lower states, in the DFT code (61 atoms): 58 s on one H200."]}